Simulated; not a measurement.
{"formula": "Co3Al2Si", "space_group": "P4/mmm", "property": "magnetocrystalline anisotropy and orbital moments", "method": {"name": "r²SCAN with spin–orbit coupling, in the projected form, by second variation, summed by tetrahedra", "program": "dft", "known_error": "On 20 ferromagnetic metals in our tests, given their measured structures and orders, it had the measured easy direction for 16 and the anisotropy constant within a factor of two for 10, but another order can reverse its sign. r²SCAN has no unique form for spins that can tilt. On 60 random magnets with small cells, in the DFT code but with smearing, older PAW data and coarser k-meshes, the spin–orbit part in its multicollinear form, which we trust less, differed from the projected form's by a median of 21%, and had the other sign for 6. In the projected form, second variation came within 10% of self-consistent runs for 56 of the 58 of those that had both."}, "notes": ["The anisotropy is for 0 K, and includes the dipolar energy. We haven't tested the orbital moments against measurements.", "An element's sites are numbered as they come in the structure.", "The remaining notes are on the crystal's structure and ground state.", "r²SCAN puts the magnetic metals Cr, Fe and Co too low in energy beside many of their compounds, so one that has been made can seem unstable, most of all where that element is among its competing phases.", "r²SCAN can give a metal moments that are too large, or that the real one lacks, and can choose the wrong order."], "values": {"anisotropy_constant_MJ_per_m3": -0.044, "anisotropy_energy_meV_per_magnetic_atom": -0.0061, "easy_plane_at_right_angles_to": "c", "direction_is_clear_of_the_k_point_error": true, "field_that_turns_it_out_of_the_plane_T": 0.43, "spin_magnetisation_T": 0.26, "orbital_moments_μB": {"spins along c": {"Co1": 0.004, "Co2": 0.015, "Si": -0.003}, "spins along a": {"Co1": 0.013, "Co2": 0.016, "Si": -0.002}}}, "structure": {"cell": {"a": 2.793, "c": 8.479}, "sites": [["Co", "1a", 0, 0, 0], ["Co", "2g", 0, 0, 0.3467], ["Al", "2h", 0.5, 0.5, 0.1679], ["Si", "1d", 0.5, 0.5, 0.5]], "relaxed_in": "r²SCAN", "starting_structure": "a calculated one from the Alexandria database"}, "ground_state": {"method": "r²SCAN", "program": "dft", "energy_above_hull_meV_per_atom": 10, "magnetic_order": "ferromagnetic"}, "notes_on_the_results": {"notes": ["Spin–orbit coupling is added to the collinear state by second variation. In r²SCAN the spin moments within atomic spheres are Co1 0.44, Co2 0.70 μB.", "The spins lie in the plane at right angles to c. Along c they cost 0.0061 meV per magnetic atom more, so K = −0.044 MJ/m³, to within about 0.018 from the k-points and how they are summed.", "In meV per magnetic atom, the energy along a less that along c is made of −0.0081 from spin–orbit coupling in second variation with smearing, +0.0023 from removing the smearing and −0.0003 from the dipolar fields between the atoms (without a sample's shape). Half the change in each element's spin–orbit energy is Co −0.0081, Al −0.0005, Si +0.0005. That splits what two elements cause together equally between them, and would add up to the first part if second order were exact.", "Orbital moments are means over a site's atoms, projected on orthogonalised (Löwdin) atomic orbitals, in second variation, and positive where parallel to the atom's spin.", "As a magnet it has no easy axis, and so no magnetic hardness.", "The dipolar part is summed over the spin density of the run without spin–orbit coupling. It leaves out each atom's field on itself, taking an atom to be all the points that lie nearest to it. With touching spheres as the atoms, it would be −0.0002 meV per magnetic atom, in place of −0.0003.", "In its projected form, r²SCAN sees the spin density only along the direction that is being tested, so a tilt of the spins away from that direction has no exchange field.", "The finest k-mesh has 6,760 points. The directions' energies are summed on it by tetrahedra, which have no smearing but converge more slowly with the k-mesh. The density, the spin and orbital moments and the elements' shares have a Gaussian smearing of 0.1 eV. The PAW data and the cutoff, of 561 eV, are the defaults of the DFT code."]}, "run_times": {"this_property": ["r²SCAN single point (6 atoms, 845 k-points, spin-polarised): 26 s on 4 vCPUs (Intel Xeon).", "NumPy and SciPy, dipolar sum over the spin density: 4 s on 4 vCPUs (Intel Xeon).", "r²SCAN single point with force-theorem magnetic anisotropy, continued from the converged state (6 atoms, 845 k-points, 6,760-point k-mesh for the non-self-consistent bands, spin-polarised): 3.6 min on 4 vCPUs (Intel Xeon).", "Together these used 16 vCPU-minutes."]}}